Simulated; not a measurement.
{"formula": "NaAcF4", "space_group": "P4/mmm", "property": "orbital make-up of the electronic states", "method": {"name": "r²SCAN, with Löwdin's projections of the states", "program": "our DFT code", "known_error": "In our tests on 61 crystals, our DFT code and VASP agreed within 0.05 eV on a centre and 1 point on a share nine times in ten, but another choice of orbitals often changes a share by 10 to 60% of itself, and typically moves a centre by 0.1 eV, or by 0.3 for an early metal's d and 0.7 for a metal's p."}, "notes": ["Our DFT code projects the states on free atoms' orbitals, made orthogonal by Löwdin's method, and our own script averages over energy, so counts and shares are approximate.", "A shell's centre is the mean energy of the middle 80% of its filled states, over all its element's atoms, and its marks are the means around their 10% and 90% points. Its count includes its share of the bonds, so a formally empty shell has one too.", "What a shell has below the lowest energy that is counted, as in the 2s bands of N, O and F, is left out, so its count can be short.", "Energies are from the valence-band top, and states are counted down to −12 eV. A shell may have gaps between its marks, so its centre is a mean and needn't be a level. Weight in a distant band can pull a mark far out, and the centre too.", "The shares of the highest filled and the lowest empty state are means over any states that are degenerate with them. Those within 0.3 eV can differ, since a flatter band nearby can outweigh that state.", "The d shell of Ac is wide enough to take in part of the neighbours' states, so its weight in the filled states can be too high.", "The f shell of Ac is empty in the free atom, so its count is mixed in from other states, and its weight in the filled states depends much on the projection.", "The values leave out spin–orbit coupling.", "The remaining notes are on the crystal's structure and ground state.", "The gap of a halide in r²SCAN is typically 25 to 35% too narrow, by our tests."], "caution": "Some of these results are doubtful; see the notes after them.", "values": {"filled_shells": {"Ac 6d": {"electrons_per_atom": 0.8, "centre_eV": -1.68, "lower_mark_eV": -2.1, "upper_mark_eV": -0.9}, "Ac 5f": {"electrons_per_atom": 0.4, "centre_eV": -1.07, "lower_mark_eV": -2.3, "upper_mark_eV": -0.3}, "F 2p": {"electrons_per_atom": 5.6, "centre_eV": -0.98, "lower_mark_eV": -1.9, "upper_mark_eV": -0.2}}, "shares_within_0.3_eV_of_the_valence_band_top_percent": {"F 2p": 94, "Ac 5f": 1, "the rest": 4}, "shares_within_0.3_eV_of_the_conduction_band_bottom_percent": {"Ac 6d": 4, "F 2p": 2, "the rest": 94}, "shares_of_the_highest_filled_state_percent": {"F 2p": 94, "Ac 5f": 2, "the rest": 4}, "shares_of_the_lowest_empty_state_percent": {"Ac 6d": 2, "the rest": 97}}, "structure": {"cell": {"a": 4.149, "c": 5.65}, "sites": [["Na", "1a", 0, 0, 0], ["Ac", "1d", 0.5, 0.5, 0.5], ["F", "4i", 0, 0.5, 0.2529]], "relaxed_in": "r²SCAN", "starting_structure": "a calculated one from the Alexandria database"}, "ground_state": {"method": "r²SCAN", "program": "our DFT code", "energy_above_hull_meV_per_atom": 65, "magnetic_order": "none"}, "notes_on_the_results": {"notes": ["The rest of the states lies in shells that aren't named, such as most elements' outer s, or in no orbital, as between the atoms. At the conduction-band bottom it is so large that the named shells are a poor description. Most metals' empty p shells aren't projected on, so their neighbours' counts and shares take in part of that weight.", "The remaining notes are on the crystal's structure and ground state.", "Another structure of this formula, one built by analogy with a form of NaYF₄, in space group P3, lies 32 meV per atom below the crystal."]}, "run_times": {"this_property": ["Our DFT code, r²SCAN single point with density of states (6 atoms, 180 k-points, 1,960-point k-mesh for the density of states): 30 s on 4 vCPUs (Intel Xeon)."]}}